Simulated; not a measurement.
{"formula": "Ba4PbSe5", "space_group": "I4", "property": "spin–orbit splittings at the band edges", "method": {"name": "r²SCAN with spin–orbit coupling", "program": "dft", "known_error": "In our tests on 11 semiconductors with no atom heavier than tellurium, r²SCAN's split-off energies were typically 5% under the measured ones (in Carrier and Wei, arXiv:cond-mat/0403409), while its gaps are usually too narrow, and its spin splittings have had only one test against measurement (Sakano et al., arXiv:1205.3005)."}, "notes": ["The bands, and so the gap, were made self-consistent with spin–orbit coupling, with no atom moved.", "The ground state's gap with the coupling is from another run, whose band edges were sought in another way.", "Coordinates of k are in the reciprocal axes of the conventional cell.", "The remaining notes are on the crystal's structure and ground state.", "The gap in r²SCAN+rVV10 is typically 20 to 30% too narrow, by our tests.", "With spin–orbit coupling a gap in r²SCAN+rVV10 is usually too narrow, so it needn't be nearer the real one than the gap without."], "values": {"r²SCAN_gap_without_the_coupling_eV": 2.58, "r²SCAN_gap_with_the_coupling_eV": 2.35, "valence_top_at": "near k = (0.23, 0.1, 0)", "conduction_bottom_at": "near k = (0.17, 0.16, 0.5)", "valence_spin_splitting_meV": 72, "valence_spin_splitting_coefficient_α_eV_Å": 0.42, "conduction_spin_splitting_meV": 12}, "structure": {"cell": {"a": 10.306, "c": 6.564}, "sites": [["Ba", "8c", 0.0999, 0.2988, 0], ["Pb", "2a", 0, 0, 0.4761], ["Se", "2a", 0, 0, 0.0365], ["Se", "8c", 0.0973, 0.2936, 0.4992]], "relaxed_in": "r²SCAN+rVV10", "starting_structure": "a calculated one from the Alexandria database"}, "ground_state": {"method": "r²SCAN+rVV10", "program": "dft", "energy_above_hull_meV_per_atom": 10, "magnetic_order": "none"}, "notes_on_the_results": {"notes": ["Without the coupling, neither edge is a threefold level that lies clear of the other bands, so no split-off energy is given.", "Spins at the valence edge: the band's two branches lie 72 meV apart. The edge lies 0.153 Å⁻¹ from Γ, where time reversal makes them meet, and 61 meV higher than the band there. Near Γ they part by 2αk, with a linear coefficient α of 0.42 eV Å across [0 0 1] and next to nothing along it. The spins circle round the point at right angles to k, in Rashba's pattern. Their component along any one axis makes up at most 50% of their squared length, with each direction of k weighted by its splitting squared. Rashba's pattern makes up 100% of the spins' squared length, with the same weights.", "Spins at the conduction edge: the band's two branches lie 12 meV apart. The edge is a valley away from the k-points at which time reversal makes them meet, so it has no linear coefficient."]}, "run_times": {"this_property": ["r²SCAN single point, 2 runs (10 atoms): 9 s (32 k-points) and 17 s (108 k-points) on 4 vCPUs (Intel Xeon).", "r²SCAN single point with band energies, 3 runs (10 atoms, 32 k-points): from 13 s (bands at 10 k-points) to 32 s (bands at 45 k-points) on 4 vCPUs (Intel Xeon), summing to 64 s.", "r²SCAN+SOC single point with band energies (10 atoms, 32 k-points, with a search for the band edges over many further k-points): 31 s on 16 vCPUs (AMD EPYC).", "Together these used 14 vCPU-minutes."]}}